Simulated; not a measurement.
{"fragment": "AlH(CH3)2", "formula": "AlC2H7", "covered_by": "Al*, 24 in the cell, or 17.1 a nm²", "face": "Al₃Ti(110)", "about": "Part of a network of reactions for the thermal atomic layer deposition of Al3Ti on itself. The slab was cut from the crystal at rev-vdW-DF2's lattice (a = 3.833, c = 8.610 Å), and is 8.1 Å thick, with its lowest 57% of atoms held and Al outermost. In rev-vdW-DF2 it had the lowest surface energy of 23 endings of 9 low-index faces that aren't polar, each in its smallest cell, at chemical potentials midway between those of the film's equilibria with its two neighbouring solids. In rev-vdW-DF2's tests of this slab with Cl, CO and an adatom, a finer k-mesh than the energies' moved an energy of adsorption by up to 0.03 eV (1.9%), a wider cell (where the site was the same) by 0.007 eV (0.5%), and more held layers by 0.07 eV (4.5%), where the percentages are of those energies' mean size.", "method": "Plane-wave PAW DFT in our DFT code. rev-vdW-DF2 made the structures and vibrations, from starts that learned potentials proposed, and r²SCAN+rVV10, optB88-vdW and RPBE are single points on those structures. optB88-vdW is close kin to rev-vdW-DF2, so their agreement shows little. RPBE has no dispersion, so it binds large fragments too weakly, to the slab and to each other. A star marks what is adsorbed. Energies are electronic, with no zero-point energy unless they say so. PET-MAD ran with D3 dispersion. The slab is Al66Ti18, with its lowest 48 atoms held, in a cell of 1.40 nm² by 27.5 Å, with a dipole correction. Its k-mesh is 2×2 shifted for structures and 3×3 shifted for energies, which are extrapolated from a Gaussian smearing of 0.2 eV. Each energy had a search for lower electronic states. rev-vdW-DF2's also tested for a magnet, and the other methods have spin only where it found one. In a bond or a structure the slab's atoms are marked (s) and the layer's (l), and z is from the slab's highest atom under the layer alone. Atoms count as bonded within 1.22 times the sum of their covalent radii plus 0.1 Å, and hollows of different stacking aren't told apart. Wavenumbers are with the slab held still, so by the reduced mass the stretch of a bond to one of its atoms is too low, by up to about half where that atom is much the lighter. The layer is held still too, so the stretch of a heavy atom's bond to one of its light atoms can be several times too low. The layer serves as the surface. Its atoms stay near their places in the lowest arrangement found in which all touch the slab, and none of the slab's moves by over about 1.8 Å. Each energy is taken against that layer alone. Whatever the equation names is added to the whole layer. Whether such a layer would form, or last at a process's temperature, isn't tested here.", "the_layer_alone_in_rev-vdW-DF2": {"copies_by_their_bonds": {"Al to 1 Al": 12, "Al to 5 Al": 6, "Al to 4 Al and 1 Ti": 6}, "contacts_of_bonding_length_between_copies": {"Al–Al": 72}}, "known_errors": ["Against 9 binding energies of H, O and small molecules on Ru, Rh and Ir, derived from measurements, the mean absolute error was 0.33 eV (29% of the mean size) in rev-vdW-DF2, 0.49 (43%) in r²SCAN+rVV10, 0.33 (29%) in optB88-vdW and 0.29 (25%) in RPBE. In rev-vdW-DF2, all of them were too strong. RPBE's error is mostly that of NH₃ and two alkanes, which it binds too weakly or not at all. In rev-vdW-DF2, 7 differences between them of over 0.2 eV (0.61 on average) were 25% off, and 100% had the right sign. So rev-vdW-DF2 missed our pass mark (0.2 eV and 25%, with differences under 50% off and 85% right in sign). Trends between faces are barely tested. No measured case had a halogen, a precursor or a large ligand, or was on Mo or a compound.", "In all 26 whole reactions that were checked against tabulated enthalpies (of metal halides, carbonyls and RuO₄), all four methods put the way from the gaseous precursor to the film too far uphill, by a mean 1.6 to 1.9 eV a molecule (47% to 57% of the mean size). Their spread doesn't show this error, and how it's shared among the steps is unknown.", "That check is of clean faces. Among spectators only two values were checked, water's binding among O on Ru and CO's barrier to burning among O on Rh (with 0.44 of a layer, against the measured 0.5), and the mean absolute error was 0.18 eV (20% of the mean size) in rev-vdW-DF2, 0.33 (37%) in r²SCAN+rVV10, 0.18 (21%) in optB88-vdW and 0.27 (30%) in RPBE. These are too few for a pass.", "A lower arrangement may exist. A fragment that is no step's reactant has seldom had such a start.", "Of 161 random states and tops on covered faces, a search twice as long from another seed found one lower by over 0.1 eV for 29 (18%), by 1.12 eV at most, and only a higher one for 25. It found one for 1 of the 2 that had none.", "In 14 random cases with no spin in the narrower cells, VASP's r²SCAN+rVV10 gave the saddles' heights over their two ends within 0.008 eV of this program's on average (1.0% of their mean size), and 0.04 eV at worst."], "search": "The learned potential PET-MAD relaxed 112 starts, and then 64 changes to the lowest. The starts brought the free molecule down onto the layer, and as that could bond its centre to the surface, 48 more were docked. Another learned potential relaxed the lowest again, with more starts. DFT relaxed 5 of the proposed structures.", "reaction": "AlH(CH3)2(g) → AlH(CH3)2*", "its_energy_eV": {"covered": {"rev-vdW-DF2": -1.19, "r²SCAN+rVV10": -1.31, "optB88-vdW": -1.24, "RPBE": -0.65, "range": "0.66 eV, 60% of their mean size (0.12 eV without RPBE)", "signs": "agree"}, "clean": {"rev-vdW-DF2": -1.48, "r²SCAN+rVV10": -1.7, "optB88-vdW": -1.43, "RPBE": -0.81}}, "rise_from_the_clean_face_eV": {"rev-vdW-DF2": 0.3, "r²SCAN+rVV10": 0.39, "optB88-vdW": 0.19, "RPBE": 0.16, "range": "0.23 eV, 88% of their mean size (0.20 eV without RPBE)", "signs": "agree"}, "in_rev-vdW-DF2": {"bonded": "Al to 2 Al; H to 1 Al", "bonded_on_the_clean_face": "Al to 2 Al and 1 Ti; C to 1 Al; H to 1 Al", "bonds_to_the_slab_Å": {"Al1–Al(l)": [2.69, 2.82], "H10–Al(l)": [1.74]}, "own_bonds_Å": {"Al1–C2": 1.97, "Al1–C6": 1.97, "Al1–H10": 1.75}, "bader_charge_e": -0.23, "bader_charges_e": {"Al1": 2.08, "C2": -0.71, "C6": -0.7}, "work_function_eV": {"the_layer_alone": 4.32, "with_it": 4.36}, "wavenumbers_cm-1": "48 60 76 100 105 108 122 163 209 482 540 588 642 645 677 702 1144 1163 1169 1383 1391 1395 1398 1405 2919 2925 2991 2997 3000 3001", "structure_Å": "Al1 0.00 0.00 5.19; C2 -0.36 -1.71 6.10; H3 -1.44 -1.87 6.22; H4 0.09 -1.72 7.10; H5 0.04 -2.57 5.54; C6 -0.20 1.80 5.99; H7 -1.26 2.02 6.18; H8 0.34 1.85 6.95; H9 0.19 2.59 5.33; H10 1.66 -0.06 4.63; Al(l) -1.18 0.08 2.77; Al(l) 1.65 0.03 2.89"}, "doubts": ["Some of these results are doubtful; see the notes after them."], "notes_on_the_results": {"doubts": ["In rev-vdW-DF2 2 of 6 starts of AlH(CH3)2* on the clean face didn't stay as they were. The lowest of those became AlH(CH3)* + CH3*, 0.03 eV below the given state, which may be short-lived."]}, "run_times": ["a search for a fragment's layers with the learned potential PET-MAD (114 atoms): 1,811 s on 16 vCPUs (AMD EPYC).", "anneals by molecular dynamics, and relaxations with a learned potential, and not DFT (108 atoms): 63 s on one shared H100.", "relaxations with a learned potential, and not DFT, 2 runs (108 to 118 atoms): 2 to 30 s each on one shared H100.", "rev-vdW-DF2 relaxation of a slab in our DFT code, 8 runs (108 to 118 atoms): 74 to 268 s each on 16 vCPUs (AMD EPYC, Intel Xeon).", "rev-vdW-DF2 single point on a slab in our DFT code, with a search for lower electronic states, 4 runs (108 to 118 atoms): 50 to 234 s each on 16 vCPUs (AMD EPYC, Intel Xeon).", "a search for a fragment's poses with the learned potential PET-MAD (118 atoms): 1,091 s on 16 vCPUs (Intel Xeon).", "r²SCAN+rVV10 single point on a slab in our DFT code, with a search for lower electronic states, 2 runs (108 to 118 atoms): 112 to 154 s each on 16 vCPUs (AMD EPYC).", "optB88-vdW single point on a slab in our DFT code, with a search for lower electronic states, 2 runs (108 to 118 atoms): 67 to 75 s each on 16 vCPUs (Intel Xeon).", "RPBE single point on a slab in our DFT code, with a search for lower electronic states, 2 runs (108 to 118 atoms): 28 to 41 s each on 16 vCPUs (AMD EPYC).", "rev-vdW-DF2 force constants of an adsorbate by finite differences in our DFT code, 2 runs (118 atoms): 676 to 831 s each on 16 vCPUs (Intel Xeon)."]}